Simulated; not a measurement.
{"formula": "K3BiTa2O9", "space_group": "P-3m1", "property": "electric field gradients and quadrupole couplings", "method": {"name": "r²SCAN", "program": "dft", "known_error": "In our tests on 74 crystals, 83 quadrupole couplings of various elements lay typically 10% from the measured ones, and within 25% four times in five, though small ones can be far off."}, "notes": ["The gradients are for atoms at rest. Vzz is the tensor's principal value of largest size. A coupling is the size of eQVzz/h, for the isotope's tabulated quadrupole moment Q (Stone, IAEA, INDC(NDS)-0833, 2021, and for Bi arXiv:2503.19488). A site's number counts its element's sites in the structure's order. The gradients are calculated with harder PAW data than usual, which can change the gradients at elements other than Bi by about a tenth.", "Spin–orbit coupling is left out, which can move the gradients at and beside Bi and Ta. In our tests it moved some heavy elements' by next to nothing, and Bi's in Bi₂Se₃ by over half.", "The remaining notes are on the crystal's structure and ground state.", "The gap in r²SCAN is typically 20 to 30% too narrow, by our tests."], "values": {"sites": {"K1": {"Vzz_1e21_V_per_m2": 0.147, "asymmetry": 0.0, "isotope": "39K", "quadrupole_coupling_size_MHz": 0.215, "highest_NQR_line_MHz": 0.108}, "K2": {"Vzz_1e21_V_per_m2": -0.063, "asymmetry": 0.0, "isotope": "39K", "quadrupole_coupling_size_MHz": 0.092, "highest_NQR_line_MHz": 0.046}, "Bi": {"Vzz_1e21_V_per_m2": -1.64, "asymmetry": 0.0, "Vzz_axis": "along c", "isotope": "209Bi", "quadrupole_coupling_size_MHz": 16.7, "highest_NQR_line_MHz": 2.79}, "Ta": {"Vzz_1e21_V_per_m2": 1.03, "asymmetry": 0.0, "isotope": "181Ta", "quadrupole_coupling_size_MHz": 78.8, "highest_NQR_line_MHz": 16.9}, "O1": {"Vzz_1e21_V_per_m2": 3.36, "asymmetry": 0.03, "isotope": "17O", "quadrupole_coupling_size_MHz": 2.08, "highest_NQR_line_MHz": 0.623}, "O2": {"Vzz_1e21_V_per_m2": 10.4, "asymmetry": 0.0, "isotope": "17O", "quadrupole_coupling_size_MHz": 6.45, "highest_NQR_line_MHz": 1.94}}}, "structure": {"cell": {"a": 5.716, "c": 7.007}, "sites": [["K", "1a", 0, 0, 0], ["K", "2d", "1/3", "2/3", 0.3346], ["Bi", "1b", 0, 0, 0.5], ["Ta", "2d", "1/3", "2/3", 0.8386], ["O", "3e", 0.5, 0, 0], ["O", "6i", 0.171, 0.829, 0.674]], "relaxed_in": "r²SCAN", "starting_structure": "a calculated one from the Alexandria database"}, "ground_state": {"method": "r²SCAN", "program": "dft", "energy_above_hull_meV_per_atom": 22, "magnetic_order": "none"}, "notes_on_the_results": {"notes": ["By Löwdin's projections, Bi's p orbital along the axis of Vzz holds 0.58 electrons, and the two across it 0.58 each on average. These counts move charge from anions to cations, so they compare only between sites with like neighbours, and to about 0.03 electron. In our tests an imbalance of under 0.2 electron followed the gradient poorly."]}, "run_times": {"this_property": ["r²SCAN single point with electric field gradients (15 atoms, 243 k-points, 800 eV cutoff): 44 s on 4 vCPUs (Intel Xeon).", "r²SCAN single point (15 atoms, 243 k-points): 24 s on 4 vCPUs (Intel Xeon).", "Together these used 4.5 vCPU-minutes."]}}